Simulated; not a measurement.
{"formula": "Y4ScSe7", "space_group": "Cm", "property": "orbital make-up of the electronic states", "method": {"name": "r²SCAN+rVV10, with Löwdin's projections of the states", "program": "our DFT code", "known_error": "In our tests on 61 crystals, our DFT code and VASP agreed within 0.05 eV on a centre and 1 point on a share nine times in ten, but another choice of orbitals often changes a share by 10 to 60% of itself, and typically moves a centre by 0.1 eV, or by 0.3 for an early metal's d and 0.7 for a metal's p."}, "notes": ["Our DFT code projects the states on free atoms' orbitals, made orthogonal by Löwdin's method, and our own script averages over energy, so counts and shares are approximate.", "A shell's centre is the mean energy of the middle 80% of its filled states, over all its element's atoms, and its marks are the means around their 10% and 90% points. Its count includes its share of the bonds, so a formally empty shell has one too.", "Energies are from the Fermi level, and states are counted down to −17 eV. A shell may have gaps between its marks, so its centre is a mean and needn't be a level. Weight in a distant band can pull a mark far out, and the centre too.", "Densities of states are of both spins, and are converged to about 5%, except beside narrow peaks and in dips. Those at the Fermi level are averaged over about 0.1 eV, so beside a steep edge they take in its tail.", "The rest of the states lies in shells that aren't named, such as most elements' outer s, or in no orbital, as between the atoms. Most metals' empty p shells aren't projected on, so their neighbours' counts and shares take in part of that weight.", "The d shells of Y and Sc are wide enough to take in part of the neighbours' states, so their weight in the filled states and at the Fermi level can be too high.", "These states are calculated without spin–orbit coupling, which would split Se 4p."], "structure": {"cell": {"a": 13.113, "b": 3.918, "c": 12, "beta": 104.72}, "sites": [["Y", "2a", 0, 0, 0], ["Y", "2a", 0.1138, 0, 0.4315], ["Y", "2a", 0.3021, 0, 0.1941], ["Y", "2a", 0.6988, 0, 0.8062], ["Sc", "2a", 0.8895, 0, 0.5794], ["Se", "2a", 0.0356, 0, 0.7804], ["Se", "2a", 0.269, 0, 0.6491], ["Se", "2a", 0.3388, 0, 0.9502], ["Se", "2a", 0.4975, 0, 0.5093], ["Se", "2a", 0.6605, 0, 0.0536], ["Se", "2a", 0.7465, 0, 0.3621], ["Se", "2a", 0.964, 0, 0.2192]], "relaxed_in": "r²SCAN+rVV10", "starting_structure": "a calculated one from the Alexandria database"}, "values": {"filled_shells": {"Y 4d": {"electrons_per_atom": 1.8, "centre_eV": null, "lower_mark_eV": null, "upper_mark_eV": -2.0}, "Sc 3d": {"electrons_per_atom": 1.7, "centre_eV": null, "lower_mark_eV": null, "upper_mark_eV": -0.5}, "Se 4p": {"electrons_per_atom": 4.7, "centre_eV": -4.16, "lower_mark_eV": -5.7, "upper_mark_eV": -2.8}}, "states_at_the_fermi_level_per_eV_per_atom": 0.14, "mean_states_per_eV_per_atom_in_ranges_from_the_fermi_level": {"−1.5 to 0 eV": 0.056, "−0.3 to 0 eV": 0.12, "0 to 0.3 eV": 0.31, "0 to 1.5 eV": 0.68}, "shares_at_the_fermi_level_percent": {"Y 4d": 57, "Sc 3d": 29, "Se 4p": 10, "the rest": 5}, "states_at_the_fermi_level_per_eV_per_atom_of_its_element": {"Y 4d": 0.24, "Sc 3d": 0.49, "Se 4p": 0.023}}, "ground_state": {"method": "r²SCAN+rVV10", "program": "our DFT code", "energy_above_hull_meV_per_atom": 7, "magnetic_order": "none"}, "notes_on_the_results": {"notes": ["Part of Y 4d lies far down, among the s bands, which pull its lower mark down to −12.5 eV, and can pull its centre too, which comes out at −4.89 eV, so neither is given as a value.", "Part of Sc 3d lies far down, among the s bands, which pull its lower mark down to −9.3 eV, and can pull its centre too, which comes out at −3.89 eV, so neither is given as a value.", "Within 1.5 eV of the Fermi level the density of states, per eV and atom and averaged over about 0.1 eV, is highest (1.11) at the upper end of that range. Unaveraged, it is under 0.002, as in a gap or a very light band, from about −1.78 to −0.98 eV.", "The remaining notes are on the crystal's structure and ground state.", "The ground state's Fermi level lies about 1.0 eV above a gap of about 0.8 eV, with 1 electron between them for every 12 atoms."]}, "run_times": {"this_property": ["Our DFT code, r²SCAN+rVV10 single point with density of states (12 atoms, 300 k-points, 1,944-point k-mesh for the density of states): 2.7 min on 16 vCPUs (AMD EPYC)."]}}